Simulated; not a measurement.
{"formula": "Li2MnSnS4", "space_group": "Pna2_1", "property": "electronic permittivity and Born charges", "method": {"name": "HSE06 perturbation theory, with the ions held, on the structure from r²SCAN, in its magnetic order", "program": "dft", "known_error": "In our tests of HSE06 on 15 magnetic insulators, beside four in which it gave no value or didn't finish, the electronic permittivity was typically 6% from the measured one, and no crystal's mean error was much over 10%, except in two compounds of Eu, whose values were 20 and 51% too high."}, "notes": ["The indices and the reflectance, at normal incidence, hold well below the gap and above the vibrations, and the polarisability is by Clausius and Mossotti's relation. A single permittivity is a mean over directions, and the single index and the reflectance follow from the mean electronic permittivity. The principal indices are listed lowest first, and the birefringence is their spread.", "Tensors have x along a and y in the plane of a and b, and a Born tensor is that of the atom at its site's listed position, with a row for each direction of the field. An element's sites are numbered in the structure's order.", "The structure's stability wasn't tested in HSE06.", "The values leave out spin–orbit coupling.", "The remaining notes are on the crystal's structure and ground state.", "r²SCAN can choose the wrong magnetic order, or give one to a crystal that really has none."], "caution": "Some of these results are doubtful; see the notes after them.", "values": {"electronic_permittivity": 4.4, "refractive_index": 2.1, "principal_refractive_indices": [2.066, 2.109, 2.119], "birefringence": 0.052, "reflectance_below_the_gap": 0.126, "electronic_polarisability_Å3_per_formula_unit": 22.4, "electronic_permittivity_tensor": [[4.45, 0, 0], [0, 4.27, 0], [0, 0, 4.49]], "born_charges_e": [{"site": "Li1", "mean": 1.07, "tensor": [[0.94, -0.09, 0.09], [-0.12, 1.18, -0.02], [-0.18, 0.08, 1.07]]}, {"site": "Li2", "mean": 1.06, "tensor": [[1.05, -0.21, 0], [0.07, 1.07, 0.18], [-0.02, -0.16, 1.06]]}, {"site": "Mn", "mean": 1.88, "tensor": [[2.04, 0.37, 0.05], [-0.24, 1.64, -0.32], [-0.21, 0.33, 1.96]]}, {"site": "Sn", "mean": 2.98, "tensor": [[2.94, 0.29, -0.08], [0.19, 2.87, 0.15], [0.14, -0.3, 3.14]]}, {"site": "S1", "mean": -1.73, "tensor": [[-2.16, -0.28, -0.11], [-0.17, -1.53, 0.11], [-0.04, 0, -1.51]]}, {"site": "S2", "mean": -1.73, "tensor": [[-1.37, 0.09, 0.09], [0.16, -1.6, -0.23], [0.12, -0.2, -2.22]]}, {"site": "S3", "mean": -1.73, "tensor": [[-1.42, 0.09, -0.12], [0.27, -1.74, 0.33], [-0.1, 0.34, -2.01]]}, {"site": "S4", "mean": -1.81, "tensor": [[-2.03, -0.28, 0.04], [-0.46, -1.89, -0.17], [0, -0.14, -1.5]]}]}, "structure": {"cell": {"a": 13.689, "b": 8.01, "c": 6.45}, "sites": [["Li", "4a", 0.0803, 0.2467, 0], ["Li", "4a", 0.1648, 0.9977, 0.4978], ["Mn", "4a", 0.1657, 0.4935, 0.4969], ["Sn", "4a", 0.0852, 0.7441, 0.9961], ["S", "4a", 0.0804, 0.2478, 0.6189], ["S", "4a", 0.0887, 0.7439, 0.6226], ["S", "4a", 0.1669, 0.4983, 0.1215], ["S", "4a", 0.1668, 0.9916, 0.1184]], "relaxed_in": "r²SCAN", "starting_structure": "a calculated one from the Materials Project"}, "ground_state": {"method": "r²SCAN", "program": "dft", "energy_above_hull_meV_per_atom": 0, "magnetic_order": "antiferromagnetic"}, "notes_on_the_results": {"notes": ["Those differ slightly, which adds to the error of any difference between the runs, and can by itself fail a check.", "The field's k-mesh was a little too coarse. So HSE06's response is corrected by half of the change that PBEsol+U shows from that mesh to a converged one, since HSE06's electronic permittivity changed by about that share in our tests. Uncorrected, the mean electronic permittivity is 4.35.", "The remaining notes are on the crystal's structure and ground state.", "Without a U, the gap in r²SCAN of a compound with moments on an open d shell can be several times too narrow."]}, "run_times": {"this_property": ["HSE06 single point (32 atoms, 8 k-points, spin-polarised): 1.9 min on 16 vCPUs (Intel Xeon).", "HSE06 DFPT permittivity and Born charges with their ground state (32 atoms, 8 k-points, spin-polarised): 60 min on 32 vCPUs (Intel Xeon).", "PBEsol+U single point (32 atoms, 18 k-points, spin-polarised): 72 s on 4 vCPUs (Intel Xeon).", "PBEsol+U single point (32 atoms, 60 k-points, spin-polarised): 43 s on 16 vCPUs (Intel Xeon).", "PBEsol+U single point with band energies, 3 runs (32 atoms, 60 k-points, spin-polarised): from 52 s (bands at 9 k-points) to 3.7 min (bands at 102 k-points) on 16 vCPUs (Intel Xeon), summing to 5.5 min.", "PBEsol+U DFPT permittivity and Born charges with their ground state (32 atoms, 8 k-points, spin-polarised): 6.0 min on 16 vCPUs (Intel Xeon).", "PBEsol+U DFPT permittivity and Born charges with their ground state (32 atoms, 24 k-points, further k-points of its own for the field's response, spin-polarised): 6.7 min on 16 vCPUs (Intel Xeon).", "Together these used 38 vCPU-hours."]}}